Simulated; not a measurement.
{"formula": "Ta3GeB", "space_group": "Cmcm", "property": "plasma frequency and Fermi velocity", "method": {"name": "r²SCAN", "program": "The DFT code and BoltzTraP2 26.3.1", "known_error": "In our tests on 28 metals, its plasma frequencies missed the measured ones by 13% in the median and were mostly too high, most of all in the magnets Fe and FeSn, at 1.7 and 2.6 times the measured."}, "notes": ["BoltzTraP2 interpolated the bands from 4552 irreducible k-points. The sums over the Fermi surface are at 300 K, without spin–orbit coupling. The plasma frequency is Drude's, unscreened. All electrons are taken to have one mean free path λ, which isn't calculated. Correlations that make electrons heavier are left out."], "structure": {"cell": {"a": 3.398, "b": 10.415, "c": 8.471}, "sites": [["Ta", "4c", 0, 0.0518, 0.25], ["Ta", "8f", 0, 0.363, 0.0575], ["Ge", "4c", 0, 0.7442, 0.25], ["B", "4a", 0, 0, 0]], "relaxed_in": "r²SCAN", "starting_structure": "a calculated one from the Open Quantum Materials Database"}, "values": {"plasma_frequency_eV": 2.93, "rms_fermi_velocity_1e5_m_per_s": 4.47, "resistivity_times_mean_free_path_1e-16_ohm_m2": 27.0, "lowest_plasma_frequency_eV": 2.78, "highest_plasma_frequency_eV": 3.07, "resistivity_times_mean_free_path_along_best_axis_1e-16_ohm_m2": 24.9, "resistivity_times_mean_free_path_along_worst_axis_1e-16_ohm_m2": 30.0}, "ground_state": {"method": "r²SCAN", "program": "dft", "energy_above_hull_meV_per_atom": 61, "magnetic_order": "none"}, "notes_on_the_results": {"notes": ["The plasma frequency is 3.07 eV along a, 2.94 along b and 2.78 along c, with a root mean square of 2.93. On their own k-mesh, these sums have 0.25 states per eV and atom at the Fermi level.", "The resistivity times λ is 24.9 × 10⁻¹⁶ Ω m² along a, 26.5 along b and 30.0 along c, with a harmonic mean of 27.0.", "The remaining notes are on the crystal's structure and ground state.", "Spin–orbit coupling takes the ground state's density of states at the Fermi level from 0.26 to 0.19 per eV per atom."]}, "run_times": {"this_property": ["r²SCAN single point with band energies, 11 runs (10 atoms, 288 k-points): from 6 s (bands at 114 k-points) to 30 s (bands at 1,572 k-points) on 16 vCPUs, summing to 3.2 min.", "BoltzTraP2, band interpolation and Boltzmann transport, 4 runs (10 atoms): from 4 s (6 bands, 114 irreducible k-points) to 15 s (7 bands, 1,572 irreducible k-points) on 4 vCPUs (AMD EPYC), summing to 29 s.", "BoltzTraP2, band interpolation and Boltzmann transport (10 atoms, 7 bands, 4,552 irreducible k-points): 94 s on 32 vCPUs (AMD EPYC).", "Together these used 1.7 vCPU-hours."]}}